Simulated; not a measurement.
{"material": "amorphous Si₈₁Mg₁₉ oxide", "family": "silicate glasses and oxynitrides", "design": {"base": "Si", "second": "Mg", "second_percent": 19, "third": null, "third_percent": 0, "fourth": null, "fourth_percent": 0, "nitrogen": 0}, "nominal_atomic_percent": {"Mg": 6.76, "O": 64.41, "Si": 28.83}, "method": "One cell of this glass, which learned potentials quenched from the melt and DFT then relaxed. One cell's values scatter about the glass's. Springs kept the hot anions from pairing. So fast a quench leaves more disorder than a real glass has, and the composition may really crystallise or unmix. VASP then calculated the cells in r²SCAN+rVV10 at one k-point, without spin. A cell counts as relaxed if no force is over 0.15 eV/Å. A learned potential proposes how the ions follow a strain or a field, and directions in which it slides are pinned. That can leave one cell's modulus a fifth too high. The moduli are Voigt's averages, an upper bound. Neighbours are counted within 1.32 times the cation's usual distance to its three nearest anions, and their means are over the cations. The mean bond length averages each kind of bond's median. The formation energy is from the elements' crystals and molecules, whose runs had their own cutoff and k-meshes, with no correction. The electrons' responses are plain r²SCAN's. The spectrum is of independent electrons on a finer mesh, with the empty bands raised by HSE06's shift. Tauc's line is fitted where α is 30,000 to 200,000 per cm, and no gap is given where it ends well below the cells' lowest transitions. The index is at 633 nm, from ε∞ in a finite field, with that spectrum's dispersion.", "check_against_measurements": {"summary": "Against measurements on dense films and bulk glasses of oxides and oxynitrides, this method's mean error, and its root-mean-square error in a change, were: density 1% low and 5% (45 cases); Young's modulus 18% low and 21% (29 cases); index 1% high and 3% (34 cases); dielectric constant κ 3% low and 37% (76 cases); Tauc gap 13% low and 23% (31 cases, and 1 with no value). Over amorphous materials of all sorts, they were 1% high and 2% for 50 bond lengths, and 1% high and 13% for 53 coordination numbers. No formation energy or thermal conductivity was compared.", "properties": {"density": {"bar": "met", "least_change_taken_as_resolved": "12%"}, "Young's modulus": {"bar": "missed, with an error in a change of 21% (23% among films), against a bar of 11% and 64% for predicting no change", "least_change_taken_as_resolved": "26%"}, "refractive index": {"bar": "missed, with an error in a change of 4.1% among films, against a bar of 3.5% and 19% for predicting no change", "least_change_taken_as_resolved": "7%"}, "dielectric constant κ": {"bar": "missed, with an error in a change of 37% (45% among films), against a bar of 15% and 90% for predicting no change", "least_change_taken_as_resolved": "57%"}, "Tauc gap": {"bar": "missed, with an error in a change of 23%, against a bar of 9% and 39% for predicting no change", "least_change_taken_as_resolved": "26%"}, "mean bond length": {"bar": "missed, with an error in a change of 2.7% among films, against a bar of 2% and 22% for predicting no change", "least_change_taken_as_resolved": "4%"}, "mean coordination number": {"bar": "missed, with an error in a change of 13% (15% among films), against a bar of 10% and 69% for predicting no change", "least_change_taken_as_resolved": "17%"}}}, "atoms_in_the_cell": {"Mg": 7, "O": 65, "Si": 29}, "density_g_per_cm3": 2.414, "youngs_modulus_gpa": 64.963, "mean_coordination": 4.056, "mean_bond_length_angstrom": 1.705, "formation_energy_ev_per_atom": -2.963, "static_dielectric_constant": 4.871, "refractive_index": 1.51, "tauc_gap_ev": 6.547, "bulk_modulus_gpa": 35.845, "shear_modulus_gpa": 27.114, "electronic_dielectric_constant": 2.254, "hse06_gap_between_levels_at_gamma_ev": 5.768, "failures": [], "structure_from_the_learned_potential": {"cubic_cell_side_angstrom": 11.198, "positions_angstrom": {"Mg": [[4.363, 9.933, 3.954], [7.171, 10.544, 2.891], [4.019, 10.835, 7.453], [0.251, 8.026, 9.828], [10.097, 10.424, 0.509], [1.276, 9.165, 6.471], [0.716, 10.647, 3.559]], "O": [[5.266, 0.019, 2.62], [0.401, 11.126, 1.591], [7.61, 5.058, 10.321], [1.343, 3.936, 4.706], [2.961, 6.841, 10.102], [2.051, 6.952, 2.038], [8.61, 4.965, 1.624], [0.125, 7.216, 0.273], [8.976, 6.503, 6.395], [5.156, 5.685, 9.66], [6.131, 4.493, 1.234], [10.793, 0.983, 6.632], [8.75, 9.808, 1.809], [2.089, 11.108, 6.781], [1.51, 2.658, 6.916], [6.117, 4.502, 4.986], [6.113, 3.423, 8.827], [10.996, 5.778, 2.517], [8.893, 10.489, 7.101], [8.86, 7.305, 2.566], [2.009, 10.914, 10.586], [8.728, 1.284, 2.256], [8.541, 7.698, 8.579], [6.948, 5.737, 7.841], [2.845, 0.638, 1.74], [7.815, 2.77, 0.336], [9.067, 0.378, 4.648], [7.394, 1.206, 8.413], [2.212, 9.514, 3.265], [7.614, 9.966, 9.418], [8.121, 7.941, 11.17], [10.294, 3.029, 0.995], [6.196, 2.343, 6.421], [9.239, 5.204, 4.222], [3.736, 7.2, 7.534], [6.616, 8.523, 1.982], [10.998, 9.963, 5.326], [1.254, 1.269, 4.615], [1.494, 8.322, 8.413], [3.739, 9.297, 9.311], [2.202, 5.224, 6.856], [4.917, 6.963, 0.724], [4.402, 9.552, 5.921], [4.759, 2.281, 1.222], [4.288, 4.234, 3.046], [7.619, 2.525, 4.199], [10.062, 9.282, 10.079], [1.324, 2.081, 0.045], [6.744, 7.974, 6.513], [4.668, 1.22, 8.245], [8.363, 3.892, 6.273], [3.992, 5.994, 5.102], [5.852, 6.329, 3.227], [2.963, 8.982, 0.695], [3.72, 4.651, 0.445], [1.089, 4.765, 0.578], [4.601, 11.005, 0.046], [4.22, 8.26, 2.853], [1.933, 7.612, 5.625], [9.493, 0.803, 10.928], [1.284, 2.856, 2.417], [10.828, 4.643, 6.47], [6.31, 10.415, 7.201], [10.325, 2.608, 3.957], [6.477, 9.748, 4.51]], "Si": [[8.187, 8.337, 1.539], [4.682, 3.86, 1.506], [9.12, 1.921, 0.737], [1.164, 4.144, 6.308], [3.384, 10.048, 10.75], [6.032, 9.349, 5.989], [8.962, 1.761, 3.781], [9.41, 5.798, 2.74], [0.772, 6.215, 1.294], [0.682, 3.256, 0.954], [5.437, 7.442, 2.161], [7.057, 3.319, 5.504], [5.01, 5.249, 4.115], [1.186, 1.169, 6.347], [2.939, 6.559, 6.212], [7.58, 4.336, 0.571], [4.442, 0.71, 1.426], [9.91, 10.998, 5.946], [2.998, 7.852, 8.805], [0.748, 2.696, 3.896], [2.7, 8.423, 2.204], [7.615, 10.86, 8.07], [7.766, 7.019, 7.324], [1.581, 0.614, 0.703], [9.399, 5.055, 5.825], [8.576, 8.732, 9.817], [6.483, 4.939, 9.151], [4.156, 6.003, 10.855], [6.006, 2.019, 8.023]]}}, "structure_relaxed_by_dft": {"cubic_cell_side_angstrom": 11.167, "positions_angstrom": {"Mg": [[4.355, 9.966, 3.937], [7.174, 10.525, 2.874], [3.985, 10.788, 7.44], [0.294, 8.0, 9.846], [10.092, 10.389, 0.468], [1.271, 9.133, 6.443], [0.663, 10.606, 3.54]], "O": [[5.282, 0.035, 2.591], [0.4, 11.123, 1.571], [7.613, 5.04, 10.254], [1.356, 3.927, 4.693], [2.94, 6.826, 10.073], [2.099, 6.91, 2.055], [8.614, 4.971, 1.595], [0.131, 7.269, 0.366], [8.927, 6.471, 6.364], [5.149, 5.688, 9.647], [6.126, 4.514, 1.205], [10.747, 0.961, 6.632], [8.779, 9.779, 1.807], [2.073, 11.059, 6.762], [1.499, 2.641, 6.903], [6.126, 4.507, 4.991], [6.055, 3.404, 8.821], [10.992, 5.752, 2.558], [8.828, 10.446, 7.084], [8.855, 7.286, 2.602], [2.007, 10.882, 10.542], [8.705, 1.269, 2.238], [8.438, 7.657, 8.548], [6.884, 5.689, 7.776], [2.86, 0.646, 1.715], [7.788, 2.764, 0.334], [9.051, 0.376, 4.629], [7.339, 1.194, 8.406], [2.176, 9.5, 3.257], [7.582, 9.93, 9.433], [8.118, 7.893, 11.158], [10.27, 3.008, 0.97], [6.15, 2.323, 6.408], [9.19, 5.143, 4.211], [3.74, 7.188, 7.5], [6.628, 8.522, 1.992], [10.947, 9.912, 5.318], [1.234, 1.257, 4.6], [1.49, 8.297, 8.386], [3.74, 9.265, 9.278], [2.211, 5.206, 6.855], [4.908, 6.981, 0.723], [4.364, 9.534, 5.886], [4.773, 2.29, 1.182], [4.311, 4.204, 3.05], [7.585, 2.502, 4.187], [10.036, 9.226, 10.016], [1.35, 2.097, 0.016], [6.688, 7.93, 6.453], [4.612, 1.205, 8.24], [8.349, 3.84, 6.277], [3.986, 5.98, 5.083], [5.84, 6.329, 3.219], [2.952, 8.956, 0.695], [3.699, 4.661, 0.468], [1.065, 4.78, 0.562], [4.609, 10.972, 0.023], [4.226, 8.288, 2.85], [1.907, 7.575, 5.597], [9.448, 0.784, 10.861], [1.29, 2.856, 2.395], [10.804, 4.633, 6.456], [6.253, 10.347, 7.226], [10.296, 2.613, 3.934], [6.467, 9.771, 4.511]], "Si": [[8.201, 8.309, 1.555], [4.688, 3.862, 1.498], [9.094, 1.902, 0.713], [1.172, 4.131, 6.297], [3.382, 10.017, 10.716], [5.995, 9.324, 5.969], [8.94, 1.758, 3.761], [9.398, 5.771, 2.75], [0.788, 6.209, 1.333], [0.686, 3.259, 0.93], [5.434, 7.454, 2.161], [7.033, 3.294, 5.5], [5.015, 5.24, 4.11], [1.17, 1.155, 6.334], [2.93, 6.538, 6.188], [7.578, 4.337, 0.549], [4.457, 0.722, 1.396], [9.862, 10.948, 5.941], [2.995, 7.829, 8.772], [0.754, 2.694, 3.876], [2.697, 8.407, 2.213], [7.566, 10.815, 8.077], [7.699, 6.98, 7.275], [1.59, 0.63, 0.685], [9.367, 5.018, 5.816], [8.542, 8.677, 9.788], [6.453, 4.919, 9.113], [4.143, 6.006, 10.836], [5.95, 2.004, 8.015]]}}, "run_times": ["melt and quench on the learned potential PET-MAD-S 1.6 (with VASP's single points, to correct its pressure), 6 runs (99 to 101 atoms): 4,911 to 7,705 s each on 4 vCPUs (AMD EPYC).", "r²SCAN+rVV10 relaxation in VASP, 6 runs (99 to 101 atoms): 241 to 731 s each on 16 vCPUs (AMD EPYC, Intel Xeon).", "r²SCAN response to a field in VASP, 4 runs (99 to 101 atoms): 830 to 1,248 s each on 16 vCPUs (AMD EPYC).", "r²SCAN+rVV10 force constants in VASP, 4 runs (99 to 101 atoms): 425 to 629 s each on 16 vCPUs (AMD EPYC).", "r²SCAN+rVV10 elastic constants in VASP, 6 runs (99 to 101 atoms): 661 to 1,110 s each on 16 vCPUs (AMD EPYC, Intel Xeon).", "HSE06 levels in VASP, 4 runs (99 to 101 atoms): 116 to 220 s each on 16 vCPUs (AMD EPYC, Intel Xeon).", "r²SCAN optical spectrum in VASP, 4 runs (99 to 101 atoms): 326 to 605 s each on 16 vCPUs (AMD EPYC, Intel Xeon).", "r²SCAN response to a field in VASP (again, by damped steps, as the Born charges had missed their sum rule), 2 runs (101 atoms): 1,341 to 1,586 s each on 16 vCPUs (AMD EPYC)."]}